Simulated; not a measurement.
{"formula": "CuBO2", "space_group": "I-42d", "property": "spin–orbit splittings at the band edges", "method": {"name": "r²SCAN with spin–orbit coupling", "program": "dft", "known_error": "In our tests on 11 semiconductors with no atom heavier than tellurium, r²SCAN's split-off energies were typically 5% under the measured ones (in Carrier and Wei, arXiv:cond-mat/0403409), while its gaps are usually too narrow, and its spin splittings have had only one test against measurement (Sakano et al., arXiv:1205.3005)."}, "notes": ["The bands, and so the gap, were made self-consistent with spin–orbit coupling, with no atom moved.", "Coordinates of k are in the reciprocal axes of the conventional cell.", "The remaining notes are on the crystal's structure and ground state.", "r²SCAN binds monovalent Cu in oxides too weakly against divalent Cu and the metal, by about 0.1 eV for each Cu atom in our test against measurement. So it makes Cu₂O unstable against CuO and Cu, though the real one is stable.", "r²SCAN puts Cu's and Ag's filled d levels too high, so such a compound's gap is typically 0.8 to 1.5 eV too narrow, and can close."], "structure": {"cell": {"a": 4.326, "c": 6.856}, "sites": [["Cu", "4a", 0, 0, 0], ["B", "4b", 0, 0, 0.5], ["O", "8d", 0.3695, 0.25, 0.125]], "relaxed_in": "r²SCAN", "starting_structure": "a guess, made by putting other elements into a known structure and scaling its cell"}, "values": {"r²SCAN_gap_without_the_coupling_eV": 1.13, "r²SCAN_gap_with_the_coupling_eV": 1.09, "valence_top_at": "near k = (0.5, 0, 0)", "conduction_bottom_at": "Γ", "valence_spin_splitting_meV": 51, "conduction_spin_splitting_meV": 0, "conduction_spin_splitting_coefficient_α_eV_Å": "under 0.05"}, "ground_state": {"method": "r²SCAN", "program": "dft", "energy_above_hull_meV_per_atom": 232, "magnetic_order": "none"}, "notes_on_the_results": {"notes": ["Without the coupling, neither edge is a threefold level that lies clear of the other bands, so no split-off energy is given.", "Spins at the valence edge: the band's two branches lie 51 meV apart. The edge is a valley away from the k-points at which time reversal makes them meet, so it has no Rashba coefficient. Of such points the band comes nearest to the edge at the zone-boundary point k = (0.5, 0, 0.5), 39 meV lower, near which its branches part by 2αk, with α of 0.11 eV Å along [3 0 2] and next to nothing across it.", "Spins at the conduction edge: the band's two branches lie within 1 meV of each other. Near Γ they have no splitting that is linear in k, or one with a coefficient under 0.05 eV Å."]}, "run_times": {"this_property": ["r²SCAN+SOC single point with band energies (8 atoms, 128 k-points, with a search for the band edges): 28 s on 16 vCPUs (AMD EPYC)."]}}